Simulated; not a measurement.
{"material": "amorphous Al₀.₆Ba₀.₄O₁.₃ on Si", "family": "amorphous insulators on silicon, germanium and other cubic channels", "design": {"channel": "Si", "host": "Al", "guest": "Ba", "share": 0.4, "nitrogen": 0}, "what": "one cell of amorphous Al₀.₆Ba₀.₄O₁.₃", "formula": "Al28Ba19O61", "method": "Quenched from the melt with the learned potential PET-MAD, which also gave the vibrations, and relaxed with its cell in r²SCAN (our DFT code). The gap with vibrations is from one snapshot, so its difference from the gap at rest is noisy. A gap is at Γ. It passes over one filled level for every 20 anions, and up to as many empty ones that are spread over fewer than ten atoms. Our DFT code is version 0.2.0, and VASP is version 6.6.1, in our patched build r10. PET-MAD gives forces in two ways, as the gradient of its energy and by a quicker direct prediction, which needn't agree with it. This cell was quenched with the gradient, and the glasses in the method's own check against measurements with the direct forces. The optical permittivity is from r²SCAN in VASP.", "check_against_measurements": {"summary": "This method failed its check, against internal photoemission from one group on 12 channels and photoemission from seven groups on silicon. Between channels, a change in the insulator's conduction edge over the channel's valence edge was 0.68 eV off (root mean square), where 0.5 was allowed and predicting no change gives 0.70. A change of insulator was 0.69 eV off for electrons, against 0.64, and 0.87 for holes, against 0.92. Without silica, both were about twice as far off as predicting no change. Against internal photoemission, the conduction edges of insulators other than silica lay 0.5 eV too low on silicon, on average, and 0.5 eV too high on germanium. Barriers for holes were 0.7 eV too high on average, and Al₂O₃'s and HfO₂'s on silicon 0.9 to 2.3 eV too high. Nine of the alloy channels weren't compared, SiGe among them. The channel's gap, which the barrier for electrons subtracts, is unchecked, as are the density, the permittivity and the bonds.", "properties": {}}, "caveats": ["By our own rule, a cell is partly crystallised if its cations' strongest Bragg peak is over half a perfect crystal's. Glassy ones have 0.15 to 0.4 of it, and some lie between.", "The hybrid's gaps of these glasses can miss those of real films by about 2 eV either way. Silica's is 9.9 eV against a measured 8.9 (Afanas'ev and Stesmans, 2000)."], "quench_ps": 13.8, "partly_crystallised": false, "density_g_cm3": 4.05, "optical_permittivity_zz": 2.856, "gap_ev": {"r2scan": 3.718, "hse06": 4.687, "dielectric_dependent_pbe0": 6.311, "dielectric_dependent_pbe0_with_vibrations": 6.368}, "cations": {"Al": {"anions_around": 4.036, "median_bond_angstrom": 1.765}, "Ba": {"anions_around": 6.0, "median_bond_angstrom": 2.772}}, "largest_force_left_ev_angstrom": 0.042, "structure_from_learned_potential": {"lattice_angstrom": [[12.133, 0.0, 0.0], [0.0, 12.133, 0.0], [0.0, 0.0, 12.133]], "sites_fractional": [["Al", 0.4892, 0.9548, 0.3663], ["O", 0.2701, 0.0227, 0.8304], ["O", 0.1712, 0.3499, 0.3432], ["Al", 0.716, 0.2266, 0.0056], ["Ba", 0.8877, 0.027, 0.8261], ["O", 0.0845, 0.6504, 0.0227], ["O", 0.7613, 0.7879, 0.0635], ["Ba", 0.4645, 0.2538, 0.6397], ["O", 0.4459, 0.3442, 0.4162], ["O", 0.7589, 0.5557, 0.1438], ["O", 0.256, 0.7836, 0.8599], ["O", 0.115, 0.9778, 0.2992], ["O", 0.4063, 0.8728, 0.7], ["O", 0.8757, 0.8808, 0.3056], ["Ba", 0.8449, 0.5394, 0.348], ["Al", 0.9643, 0.144, 0.5313], ["Ba", 0.161, 0.1994, 0.7243], ["O", 0.7443, 0.6671, 0.6698], ["Al", 0.3909, 0.4153, 0.872], ["Al", 0.5798, 0.4025, 0.4469], ["O", 0.0092, 0.3322, 0.0548], ["Al", 0.5995, 0.4458, 0.8832], ["Al", 0.9435, 0.4104, 0.7169], ["Ba", 0.8685, 0.4832, 0.9961], ["Ba", 0.7564, 0.2221, 0.3594], ["Ba", 0.1847, 0.4374, 0.0219], ["O", 0.6368, 0.9392, 0.323], ["Al", 0.8407, 0.7466, 0.5914], ["O", 0.482, 0.499, 0.9613], ["O", 0.9309, 0.0765, 0.4067], ["O", 0.6307, 0.1158, 0.9609], ["O", 0.0812, 0.2271, 0.5121], ["Al", 0.7418, 0.8376, 0.354], ["Al", 0.2285, 0.9408, 0.2139], ["O", 0.9966, 0.3227, 0.814], ["Ba", 0.3062, 0.1602, 0.4145], ["O", 0.0121, 0.4229, 0.5911], ["O", 0.6863, 0.9676, 0.7812], ["O", 0.0733, 0.1428, 0.9251], ["Al", 0.7798, 0.5456, 0.7357], ["Al", 0.6955, 0.686, 0.1461], ["O", 0.9976, 0.0554, 0.6429], ["Al", 0.0185, 0.9132, 0.6241], ["Al", 0.6175, 0.089, 0.8188], ["Al", 0.0531, 0.358, 0.4462], ["Ba", 0.2519, 0.8043, 0.5333], ["O", 0.1351, 0.8787, 0.7], ["Al", 0.3836, 0.466, 0.4723], ["O", 0.7515, 0.8176, 0.4987], ["O", 0.3102, 0.552, 0.3847], ["Ba", 0.3832, 0.1126, 0.9904], ["Al", 0.0822, 0.0286, 0.0143], ["Al", 0.1875, 0.9061, 0.8333], ["O", 0.4781, 0.7207, 0.8808], ["Al", 0.1981, 0.6715, 0.1115], ["O", 0.5178, 0.525, 0.4936], ["O", 0.3146, 0.0925, 0.6161], ["O", 0.5022, 0.072, 0.4488], ["O", 0.33, 0.6362, 0.0639], ["O", 0.6704, 0.36, 0.9731], ["O", 0.7006, 0.7173, 0.2879], ["O", 0.3645, 0.6576, 0.6793], ["O", 0.6734, 0.4178, 0.3423], ["O", 0.6938, 0.5475, 0.8498], ["O", 0.0728, 0.9139, 0.923], ["O", 0.2767, 0.4854, 0.8172], ["O", 0.0399, 0.8762, 0.4885], ["O", 0.3157, 0.4322, 0.5942], ["O", 0.3396, 0.3063, 0.9486], ["O", 0.9064, 0.8398, 0.6825], ["Al", 0.2773, 0.5409, 0.6823], ["O", 0.6712, 0.1906, 0.7296], ["Ba", 0.5512, 0.7087, 0.5733], ["Ba", 0.6772, 0.7757, 0.8677], ["Ba", 0.6747, 0.0152, 0.5646], ["O", 0.7958, 0.405, 0.6879], ["O", 0.958, 0.0206, 0.0896], ["Ba", 0.0329, 0.198, 0.2295], ["Ba", 0.0619, 0.6952, 0.8167], ["O", 0.7153, 0.2192, 0.1504], ["O", 0.8438, 0.2053, 0.9432], ["O", 0.3652, 0.9679, 0.2729], ["O", 0.928, 0.6451, 0.5392], ["O", 0.152, 0.6061, 0.6366], ["O", 0.5075, 0.3889, 0.789], ["O", 0.4777, 0.0854, 0.7855], ["Al", 0.4564, 0.6395, 0.9985], ["Al", 0.7393, 0.2792, 0.64], ["O", 0.2035, 0.0284, 0.0968], ["O", 0.5565, 0.6667, 0.1015], ["Ba", 0.5845, 0.418, 0.1599], ["O", 0.0744, 0.5177, 0.4189], ["Al", 0.3749, 0.7576, 0.7861], ["O", 0.1743, 0.559, 0.2029], ["Al", 0.1877, 0.496, 0.3292], ["Al", 0.3702, 0.0117, 0.7222], ["Ba", 0.9737, 0.8095, 0.1216], ["Al", 0.0438, 0.5625, 0.5528], ["O", 0.6428, 0.3112, 0.5383], ["O", 0.9334, 0.3362, 0.3649], ["O", 0.8372, 0.1986, 0.5738], ["O", 0.455, 0.8289, 0.4313], ["Al", 0.9913, 0.9478, 0.3729], ["Ba", 0.7454, 0.0018, 0.1367], ["O", 0.2114, 0.7982, 0.1828], ["Ba", 0.4139, 0.7059, 0.2658], ["Al", 0.9797, 0.2509, 0.9407], ["O", 0.9191, 0.541, 0.7809]]}, "structure_after_r2scan": {"lattice_angstrom": [[11.845, -0.104, -0.349], [-0.104, 12.18, 0.237], [-0.349, 0.237, 12.353]], "sites_fractional": [["Al", 0.4916, 0.9591, 0.357], ["O", 0.2709, 0.0296, 0.8288], ["O", 0.1685, 0.3614, 0.3517], ["Al", 0.7282, 0.2312, 0.018], ["Ba", 0.8876, 0.0435, 0.8062], ["O", 0.0758, 0.6563, 0.0146], ["O", 0.7711, 0.7646, 0.0679], ["Ba", 0.4613, 0.2669, 0.6486], ["O", 0.4211, 0.3364, 0.4257], ["O", 0.7583, 0.5476, 0.1697], ["O", 0.2672, 0.7924, 0.8634], ["O", 0.1162, 0.9558, 0.295], ["O", 0.4192, 0.8868, 0.7061], ["O", 0.8699, 0.886, 0.3092], ["Ba", 0.8194, 0.5129, 0.372], ["Al", 0.9672, 0.1483, 0.5246], ["Ba", 0.1613, 0.2008, 0.7246], ["O", 0.746, 0.6618, 0.6686], ["Al", 0.3963, 0.4173, 0.8762], ["Al", 0.5661, 0.3793, 0.4354], ["O", 0.0003, 0.3472, 0.0349], ["Al", 0.6104, 0.4457, 0.8936], ["Al", 0.9473, 0.4097, 0.7065], ["Ba", 0.8809, 0.5177, 0.0163], ["Ba", 0.7236, 0.1746, 0.3668], ["Ba", 0.1907, 0.4348, 0.021], ["O", 0.6317, 0.9423, 0.3075], ["Al", 0.838, 0.7471, 0.5887], ["O", 0.4909, 0.508, 0.9561], ["O", 0.9444, 0.0819, 0.4008], ["O", 0.6195, 0.1372, 0.9737], ["O", 0.0876, 0.235, 0.5188], ["Al", 0.7352, 0.8422, 0.3561], ["Al", 0.2286, 0.9326, 0.2092], ["O", 0.9951, 0.3079, 0.7959], ["Ba", 0.2855, 0.1622, 0.4143], ["O", 0.0145, 0.4292, 0.5843], ["O", 0.6878, 0.9722, 0.8311], ["O", 0.0728, 0.1503, 0.9332], ["Al", 0.7853, 0.5383, 0.7353], ["Al", 0.6979, 0.6785, 0.1592], ["O", 0.0072, 0.0569, 0.6355], ["Al", 0.0209, 0.9155, 0.6229], ["Al", 0.6231, 0.1004, 0.8367], ["Al", 0.0519, 0.3612, 0.4449], ["Ba", 0.2544, 0.8152, 0.5339], ["O", 0.1435, 0.8789, 0.699], ["Al", 0.3795, 0.4693, 0.4629], ["O", 0.7394, 0.8201, 0.5001], ["O", 0.3053, 0.5642, 0.3796], ["Ba", 0.3847, 0.1128, 0.9945], ["Al", 0.0778, 0.0254, 0.01], ["Al", 0.1888, 0.9102, 0.8338], ["O", 0.4896, 0.732, 0.8927], ["Al", 0.1968, 0.6685, 0.1038], ["O", 0.5264, 0.5162, 0.459], ["O", 0.3212, 0.0953, 0.6134], ["O", 0.5079, 0.0783, 0.4314], ["O", 0.3279, 0.6278, 0.059], ["O", 0.6822, 0.3673, 0.9951], ["O", 0.6922, 0.7206, 0.2932], ["O", 0.3738, 0.6704, 0.6902], ["O", 0.6516, 0.3702, 0.3304], ["O", 0.708, 0.5417, 0.8504], ["O", 0.071, 0.9224, 0.9102], ["O", 0.2798, 0.4838, 0.8106], ["O", 0.0425, 0.8807, 0.4918], ["O", 0.3362, 0.4562, 0.5944], ["O", 0.3492, 0.3133, 0.9631], ["O", 0.9072, 0.8395, 0.679], ["Al", 0.2856, 0.5515, 0.681], ["O", 0.682, 0.1821, 0.7312], ["Ba", 0.5508, 0.6829, 0.5653], ["Ba", 0.6967, 0.7696, 0.8687], ["Ba", 0.5998, 0.9804, 0.5955], ["O", 0.7945, 0.4038, 0.6771], ["O", 0.9539, 0.0035, 0.0798], ["Ba", 0.98, 0.2132, 0.2128], ["Ba", 0.0691, 0.6947, 0.809], ["O", 0.7606, 0.1969, 0.1558], ["O", 0.839, 0.2024, 0.9369], ["O", 0.3688, 0.9572, 0.2651], ["O", 0.9238, 0.6491, 0.5371], ["O", 0.1589, 0.6149, 0.6263], ["O", 0.5137, 0.3838, 0.8032], ["O", 0.4814, 0.0945, 0.7896], ["Al", 0.4578, 0.6418, 0.0005], ["Al", 0.7423, 0.2709, 0.6352], ["O", 0.2047, 0.0196, 0.0927], ["O", 0.5547, 0.6577, 0.1125], ["Ba", 0.5731, 0.4263, 0.1551], ["O", 0.0651, 0.5296, 0.4109], ["Al", 0.3858, 0.7698, 0.7919], ["O", 0.1637, 0.5551, 0.1929], ["Al", 0.177, 0.5058, 0.3252], ["Al", 0.37, 0.0198, 0.7286], ["Ba", 0.9803, 0.8049, 0.1458], ["Al", 0.0442, 0.5699, 0.5436], ["O", 0.6325, 0.3029, 0.5406], ["O", 0.9261, 0.3337, 0.3675], ["O", 0.84, 0.1978, 0.5689], ["O", 0.4678, 0.8416, 0.4453], ["Al", 0.9932, 0.9501, 0.3725], ["Ba", 0.7414, 0.9854, 0.111], ["O", 0.2171, 0.7904, 0.1766], ["Ba", 0.4247, 0.715, 0.2672], ["Al", 0.975, 0.257, 0.9299], ["O", 0.9301, 0.5321, 0.7776]]}, "run_times": ["r²SCAN and HSE06 on the channel's crystal in our DFT code (8 atoms): 26 s on 16 vCPUs (Intel Xeon).", "melt and quench of the insulator on the channel with PET-MAD, 10 runs (219 atoms): 889 to 1,910 s each on 16 vCPUs (AMD EPYC, Intel Xeon).", "r²SCAN relaxation of the stack in our DFT code, 10 runs (219 atoms): 110 to 265 s each on 16 vCPUs (AMD EPYC, Intel Xeon).", "melt, quench and vibrations of the glass with PET-MAD, on its energy's gradient, 6 runs (108 atoms): 2,644 to 2,872 s each on 4 vCPUs (AMD EPYC, Intel Xeon).", "r²SCAN relaxation of the glass in our DFT code, 6 runs (108 atoms): 185 to 765 s each on 16 vCPUs (AMD EPYC, Intel Xeon).", "levels of the glass in our DFT code, once with HSE06 and twice with dielectric-dependent PBE0, 6 runs (108 atoms): 205 to 358 s each on 16 vCPUs (AMD EPYC, Intel Xeon)."]}